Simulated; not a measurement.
{"formula": "NaBaNbS4", "space_group": "P2_1/c", "property": "relaxed structure and formation energy", "method": {"name": "r²SCAN+rVV10", "program": "dft"}, "notes": ["A learned potential took the relaxation's first steps, and DFT finished it. No distortion of lower symmetry was looked for, except any that an order of spins or orbitals brings, so the crystal may be unstable against one.", "The hull is built from a list of measured and predicted phases of these elements, in the same method. Most of those were relaxed by a learned potential and then loosely by DFT, which in a few left the potential's cell as it was.", "In our tests the cohesive energies of 22 transition metals missed by 0.4 eV per atom on average, and a compound carries its elements' errors in proportion.", "A label such as S1 counts that element's sites, in the structure's order.", "The formation energy is relative to bcc Na, bcc Ba, bcc Nb and orthorhombic S₈.", "Our list of phases has no other structure of this formula, so none was compared.", "The gap in r²SCAN+rVV10 is typically 20 to 30% too narrow, by our tests."], "structure": {"cell": {"a": 6.696, "b": 9.437, "c": 12.456, "beta": 110.59}, "sites": [["Na", "4e", 0.2354, 0.1105, 0.4749], ["Ba", "4e", 0.3843, 0.622, 0.655], ["Nb", "4e", 0.1142, 0.6171, 0.3155], ["S", "4e", 0.1862, 0.0747, 0.9315], ["S", "4e", 0.2057, 0.5629, 0.1602], ["S", "4e", 0.2393, 0.1608, 0.2389], ["S", "4e", 0.3209, 0.6968, 0.9093]], "relaxed_in": "r²SCAN+rVV10", "before_relaxation": {"source": "a guess, made by putting other elements into another crystal's structure, and relaxing or resizing it with learned potentials", "space_group": "P2_1/c", "cell": {"a": 6.712, "b": 9.552, "c": 12.496, "beta": 110.64}, "sites": [["Na", "4e", 0.236, 0.1156, 0.4784], ["Ba", "4e", 0.3831, 0.6194, 0.6546], ["Nb", "4e", 0.1116, 0.618, 0.3135], ["S", "4e", 0.1829, 0.0727, 0.9291], ["S", "4e", 0.2039, 0.5663, 0.1585], ["S", "4e", 0.2421, 0.1619, 0.2417], ["S", "4e", 0.3166, 0.698, 0.9078]]}}, "values": {"formation_energy_eV_per_atom": -1.62, "energy_above_hull_meV_per_atom": 0, "cohesive_energy_eV_per_atom": 4.83, "band_gap_eV": 2.57, "gap_is_direct": true, "least_direct_gap_eV": 2.57, "density_g_per_cm3": 3.44, "volume_Å3_per_atom": 26.31, "magnetic_order": "none", "dimensions_of_bonding": 3, "is_polar": false, "nearest_neighbours_Å": {"Nb–S": 2.26, "Na–S": 2.87, "Ba–S": 3.14}, "neighbours": {"Na": "6 S at 2.87 to 3.12 Å", "Ba": "9 S at 3.14 to 3.61 Å", "Nb": "4 S (2 at 2.26, 1 at 2.28 and 1 at 2.29 Å) [NbS₄ tetrahedron]", "S1": "1 Nb at 2.26 Å, 1 Na at 3.02 Å and 3 Ba (1 at 3.22, 1 at 3.44 and 1 at 3.61 Å)", "S2 and S4": "1 Nb at 2.28 to 2.29 Å, 2 Na at 2.87 to 3.12 Å and 2 Ba at 3.21 to 3.41 Å", "S3": "1 Nb at 2.26 Å, 1 Na at 2.99 Å and 2 Ba at 3.14 and 3.16 Å"}, "shortest_distances_of_other_pairs_Å": {"Na–Nb": 3.55, "Ba–Nb": 3.95, "Na–Na": 3.97}, "lowest_mixture_of_other_formulas": [{"formula": "Ba3Nb2S9", "space_group": "P2_1/c", "share_of_atoms": 0.364, "formation_energy_eV_per_atom": -1.677, "structure_is_by_analogy": true}, {"formula": "Na3NbS4", "space_group": "Fdd2", "share_of_atoms": 0.277, "formation_energy_eV_per_atom": -1.312, "structure_is_from": "the Materials Project"}, {"formula": "NaBa3NbS6", "space_group": "R-3c", "share_of_atoms": 0.238, "formation_energy_eV_per_atom": -1.952, "structure_is_by_analogy": true}, {"formula": "NaNb2S4", "space_group": "Pbcm", "share_of_atoms": 0.121, "formation_energy_eV_per_atom": -1.409, "structure_is_by_analogy": true}], "energy_above_that_mixture_meV_per_atom": -11}, "notes_on_the_results": {"notes": ["Through its 6 S, Na shares a face with 1 Ba, edges with 2 Na, 4 Ba and 1 Nb, and corners with 2 Ba and 4 Nb. Through its 9 S, Ba shares a face with 1 Na, edges with 4 Na, 4 Ba and 4 Nb, and corners with 2 Na, 4 Ba and 1 Nb. Through its 4 S, Nb shares edges with 1 Na and 4 Ba, and corners with 4 Na and 1 Ba.", "The relaxed crystal is itself among the listed phases, one built by analogy with a form of NaBaVS₄.", "No moments survive from a start with parallel spins.", "The band gap is direct, at a point near k = (0.4, 0, −0.57). The valence bands are as high at a point near k = (0.5, 0.44, 0), to within 0.01 eV. Here k is in the reciprocal axes of the conventional cell."], "on_the_method": {"known_error": "On compounds with a large volume per atom in our tests, it missed measured formation enthalpies by 0.06 eV per atom and volumes by 1.7% on average. Its competing phases and elements may have used any of our builds. Put on one zero, their energies agreed within 0.13 meV per atom in nine of ten, but about one magnetic run in fifty ended in another state."}}, "run_times": {"relaxation_and_ground_state": ["The learned potential PET-MAD, first guess at the structure, which DFT may not use (28 atoms): 12 s on 4 vCPUs (AMD EPYC).", "r²SCAN+rVV10 single point, 2 runs (28 atoms): 15 s (16 k-points, spin-polarised) and 27 s (60 k-points) on 16 vCPUs (Intel Xeon).", "r²SCAN+rVV10 relaxation (28 atoms, 16 k-points, 6 steps): 31 s on 16 vCPUs (Intel Xeon).", "r²SCAN+rVV10 single point with band energies, 3 runs (28 atoms, 16 k-points): from 27 s (bands at 39 k-points) to 49 s (bands at 35 k-points) on 16 vCPUs (Intel Xeon), summing to 1.7 min.", "Together these used 48 vCPU-minutes."]}}